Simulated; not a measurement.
{"formula": "YbF3", "space_group": "Pnma", "property": "effective masses", "method": {"name": "r²SCAN without spin–orbit coupling or phonons, as the bare bands' conductivity masses, averaged over each edge's carriers at 300 K", "program": "The DFT code and BoltzTraP2 26.3.1"}, "notes": ["A carrier's mass is the harmonic mean over directions.", "The distance to the next band is the least at one k-point, among the states within 0.1 eV of the edge.", "A density-of-states mass is that of one band with both spins which would hold as many carriers.", "Spin–orbit coupling on its heavy atoms can change the masses markedly.", "The moments are held in their order, which a real crystal may have lost at 300 K. Another order, even of nearly the same energy, can halve or double a heavy mass.", "Values are capped at 50 mₑ. A heavier mass is only rough, and the interpolation's noise can make it far too light.", "Coordinates of k are in the reciprocal axes of the conventional cell.", "The remaining notes are on the crystal's structure and ground state.", "r²SCAN binds trivalent Yb too weakly, by about 0.6 eV for each Yb atom beyond its usual error, and divalent YbCl₂ by 0.4, in our tests against measurement. It also puts Yb's filled 4f levels too high, which narrows the gap of a compound of divalent Yb or closes it.", "Beside the open 4f shell of trivalent Ce, Eu or Yb, the gap in r²SCAN usually opens at the 4f levels, and was 4 to 8 times too narrow in our tests on five oxides.", "With spin–orbit coupling a gap in r²SCAN is usually too narrow, so it needn't be nearer the real one than the gap without.", "r²SCAN can choose the wrong magnetic order, or give one to a crystal that really has none."], "caution": "Some of these results are doubtful; see the notes after them.", "values": {"electron_mass_mₑ": "over 50", "electron_masses_by_direction_mₑ": {"along a": 38, "along b": "over 50", "along c": "over 50"}, "electron_density_of_states_mass_mₑ": 23, "effective_density_of_conduction_states_at_300_K_per_cm3": 2.7e+21, "conduction_bottom_at": "Γ", "distance_to_the_next_conduction_band_of_its_spin_eV": 0.0, "distance_to_the_conduction_bottom_of_the_other_spin_eV": "over 5", "hole_mass_mₑ": "over 50", "hole_masses_by_direction_mₑ": {"along a": 49, "along b": "over 50", "along c": "over 50"}, "hole_density_of_states_mass_mₑ": 22, "effective_density_of_valence_states_at_300_K_per_cm3": 2.6e+21, "valence_top_at": "Γ", "distance_to_the_next_valence_band_of_its_spin_eV": 0.0, "distance_to_the_valence_top_of_the_other_spin_eV": 0.93}, "structure": {"cell": {"a": 6.062, "b": 6.785, "c": 4.598}, "sites": [["Yb", "4c", 0.1337, 0.25, 0.0445], ["F", "4c", 0.4697, 0.25, 0.8806], ["F", "8d", 0.1639, 0.5632, 0.8544]], "relaxed_in": "r²SCAN", "starting_structure": "a measured one from the Crystallography Open Database"}, "ground_state": {"method": "r²SCAN", "program": "dft", "energy_above_hull_meV_per_atom": 0, "magnetic_order": "ferromagnetic"}, "notes_on_the_results": {"notes": ["Electrons, whose edge lies at Γ: 38.0 mₑ along a, 63 along b and 110 along c, with a harmonic mean of 59. Their density-of-states mass, that of one band with both spins which would hold as many carriers as all their valleys do, is 22.6 mₑ. At the edge's own wavevector, the next band of its spin lies 0.09 eV higher. Among the states within 0.1 eV of the edge, that vertical distance falls to zero. The other spin's edge lies about 6.28 eV higher.", "Holes, whose edge lies at Γ: 49.2 mₑ along a, 73 along b and 97 along c, with a harmonic mean of 68. Their density-of-states mass, that of one band with both spins which would hold as many carriers as all their valleys do, is 22.1 mₑ. At the edge's own wavevector, the next band of its spin lies 0.05 eV lower. Among the states within 0.1 eV of the edge, that vertical distance falls to zero. The other spin's edge lies about 0.93 eV lower.", "HSE06 puts the valence top near k = (0, 0, 0.33), so the holes' masses may differ from these.", "The gap of these bands, 1.07 eV, is well under HSE06's, 6.34, so their edges may be other states than the real ones, or have other shapes."], "on_the_method": {"known_error": "We have no test on magnets or on bands as narrow as its electrons' and holes', whose masses depend strongly on the functional, and whose real carriers often hop as small polarons."}}, "run_times": {"this_property": ["r²SCAN single point with band energies, 4 runs (16 atoms, 192 k-points, spin-polarised): from 2.2 min (bands at 59 k-points) to 2.6 min (bands at 320 k-points) on 16 vCPUs (AMD EPYC), summing to 9.6 min.", "BoltzTraP2, band interpolation and Boltzmann transport (16 atoms, 16 bands, 91 irreducible k-points): 8 s on 4 vCPUs (Intel Xeon).", "Together these used 2.6 vCPU-hours."]}}